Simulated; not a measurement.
{"formula": "Ag2Bi2Al2S3Cl8", "space_group": "P-62c", "property": "Bader charges", "method": {"name": "r²SCAN+rVV10, with Bader's analysis of the density", "program": "our DFT code", "known_error": "In our tests on over 100 crystals, our DFT code's and VASP's mean charges of an element differed by 0.01 e in the median, and by about 0.3 e at most, in perchlorates, where our DFT code's match a calculation with all the electrons."}, "notes": ["A Bader charge is not an oxidation state: in a salt it's usually smaller, and in an alloy it also counts how the atoms share the space.", "Our own script averages the atoms' charges, and gives any maximum of the density on a bond between two like atoms of a non-metal or metalloid to those atoms.", "The values leave out spin–orbit coupling.", "The remaining notes are on the crystal's structure and ground state.", "r²SCAN+rVV10 puts Cu's and Ag's filled d levels too high, so such a compound's gap is typically 1 to 2 eV too narrow, and can close.", "With spin–orbit coupling a gap in r²SCAN+rVV10 is usually too narrow, so it needn't be nearer the real one than the gap without."], "caution": "The crystal's structure or ground state is in some doubt; see the notes after the results.", "structure": {"cell": {"a": 6.892, "c": 22.016}, "sites": [["Ag", "2b", 0, 0, 0.25], ["Ag", "2c", "1/3", "2/3", 0.25], ["Bi", "4f", "1/3", "2/3", 0.6709], ["Al", "4f", "1/3", "2/3", 0.0802], ["S", "6h", 0.3794, 0.0475, 0.25], ["Cl", "4f", "1/3", "2/3", 0.5157], ["Cl", "12i", 0.099, 0.7592, 0.1165]], "relaxed_in": "r²SCAN+rVV10", "starting_structure": "a calculated one from the Materials Project"}, "values": {"mean_charges_e": {"Ag": 0.48, "Bi": 1.44, "Al": 2.46, "S": -0.76, "Cl": -0.81}, "mean_basin_volumes_Å3": {"Ag": 21.4, "Bi": 24.2, "Al": 4.5, "S": 23.6, "Cl": 32.6}}, "ground_state": {"method": "r²SCAN+rVV10", "program": "our DFT code", "energy_above_hull_meV_per_atom": 6, "magnetic_order": "none"}, "notes_on_the_results": {"notes": ["The basins leave out 5% of the cell, where the density is under 0.001 electrons per bohr³.", "The remaining notes are on the crystal's structure and ground state.", "The ground state's band edges weren't searched for again with spin–orbit coupling, so its gap with that may be too wide."]}, "run_times": {"this_property": ["Our DFT code, r²SCAN+rVV10 single point with Bader charges (34 atoms, 72 k-points): 41 s on 16 vCPUs (AMD EPYC)."]}}